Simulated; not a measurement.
{"formula": "K2Na3SiP3", "space_group": "Pnma", "property": "orbital make-up of the electronic states", "method": {"name": "r²SCAN+rVV10, with Löwdin's projections of the states", "program": "our DFT code", "known_error": "In our tests on 61 crystals, our DFT code and VASP agreed within 0.05 eV on a centre and 1 point on a share nine times in ten, but another choice of orbitals often changes a share by 10 to 60% of itself, and typically moves a centre by 0.1 eV, or by 0.3 for an early metal's d and 0.7 for a metal's p."}, "notes": ["Our DFT code projects the states on free atoms' orbitals, made orthogonal by Löwdin's method, and our own script averages over energy, so counts and shares are approximate.", "A shell's centre is the mean energy of the middle 80% of its filled states, over all its element's atoms, and its marks are the means around their 10% and 90% points. Its count includes its share of the bonds, so a formally empty shell has one too.", "Energies are from the valence-band top, and states are counted down to −17 eV. A shell may have gaps between its marks, so its centre is a mean and needn't be a level. Weight in a distant band can pull a mark far out, and the centre too.", "The shares of the highest filled and the lowest empty state are means over any states that are degenerate with them. Those within 0.3 eV can differ, since a flatter band nearby can outweigh that state.", "The rest of the states lies in shells that aren't named, such as most elements' outer s, or in no orbital, as between the atoms. Most metals' empty p shells aren't projected on, so their neighbours' counts and shares take in part of that weight."], "caution": "The crystal's structure or ground state is in some doubt; see the notes after the results.", "values": {"filled_shells": {"K 3p": {"electrons_per_atom": 6.0, "centre_eV": -14.33, "lower_mark_eV": -14.7, "upper_mark_eV": -14.0}, "Si 3p": {"electrons_per_atom": 2.6, "centre_eV": null, "lower_mark_eV": null, "upper_mark_eV": -2.3}, "P 3p": {"electrons_per_atom": 4.4, "centre_eV": -1.47, "lower_mark_eV": -3.8, "upper_mark_eV": -0.2}}, "shares_within_0.3_eV_of_the_valence_band_top_percent": {"P 3p": 92, "the rest": 7}, "shares_within_0.3_eV_of_the_conduction_band_bottom_percent": {"Si 3p": 44, "P 3p": 32, "the rest": 24}, "shares_of_the_highest_filled_state_percent": {"P 3p": 94, "the rest": 6}, "shares_of_the_lowest_empty_state_percent": {"Si 3p": 45, "P 3p": 26, "the rest": 30}}, "structure": {"cell": {"a": 14.48, "b": 4.707, "c": 13.172}, "sites": [["K", "4c", 0.0104, 0.25, 0.1401], ["K", "4c", 0.3038, 0.25, 0.5582], ["Na", "4c", 0.059, 0.25, 0.4291], ["Na", "4c", 0.0868, 0.25, 0.6795], ["Na", "4c", 0.2568, 0.25, 0.2664], ["Si", "4c", 0.2967, 0.25, 0.9143], ["P", "4c", 0.1477, 0.25, 0.8918], ["P", "4c", 0.3573, 0.25, 0.0664], ["P", "4c", 0.3889, 0.25, 0.7847]], "relaxed_in": "r²SCAN+rVV10", "starting_structure": "a measured one from the Crystallography Open Database"}, "ground_state": {"method": "r²SCAN+rVV10", "program": "our DFT code", "energy_above_hull_meV_per_atom": 0, "magnetic_order": "none"}, "notes_on_the_results": {"notes": ["Part of Si 3p lies far down, among the s bands, which pull its lower mark down to −9.4 eV, and can pull its centre too, which comes out at −4.60 eV, so neither is given as a value.", "The highest energy at which K 3p holds most of the states is −13.94 eV, and the next band begins 2.55 eV above that.", "The remaining notes are on the crystal's structure and ground state.", "At its size, the gap in r²SCAN+rVV10 is typically 20 to 40% too narrow, by our tests, and can be under half the real one."]}, "run_times": {"this_property": ["Our DFT code, r²SCAN+rVV10 single point with density of states (36 atoms, 54 k-points, 240-point k-mesh for the density of states): 88 s on 16 vCPUs (AMD EPYC)."]}}